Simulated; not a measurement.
{"formula": "Ca2Pt4GaSi3", "space_group": "P-4m2", "property": "orbital make-up of the electronic states", "method": {"name": "r²SCAN, with Löwdin's projections of the states", "program": "our DFT code", "known_error": "In our tests on 61 crystals, our DFT code and VASP agreed within 0.05 eV on a centre and 1 point on a share nine times in ten, but another choice of orbitals often changes a share by 10 to 60% of itself, and typically moves a centre by 0.1 eV, or by 0.3 for an early metal's d and 0.7 for a metal's p."}, "notes": ["Our DFT code projects the states on free atoms' orbitals, made orthogonal by Löwdin's method, and our own script averages over energy, so counts and shares are approximate.", "A shell's centre is the mean energy of the middle 80% of its filled states, over all its element's atoms, and its marks are the means around their 10% and 90% points. Its count includes its share of the bonds, so a formally empty shell has one too.", "Energies are from the Fermi level, and states are counted down to −12 eV, or −17 for Ga 4s, Ga 4p and Si 3p. A shell may have gaps between its marks, so its centre is a mean and needn't be a level. Weight in a distant band can pull a mark far out, and the centre too.", "Densities of states are of both spins, and are converged to about 5%, except beside narrow peaks and in dips. Those at the Fermi level are averaged over about 0.1 eV, so beside a steep edge they take in its tail.", "The rest of the states lies in shells that aren't named, such as most elements' outer s, or in no orbital, as between the atoms. Most metals' empty p shells aren't projected on, so their neighbours' counts and shares take in part of that weight.", "The empty d shell of Ca is projected on for the shares, and not for the counts.", "The d shell of Ca is wide enough to take in part of the neighbours' states, so its weight at the Fermi level can be too high.", "These states are calculated without spin–orbit coupling, which would split Pt 5d."], "structure": {"cell": {"a": 4.198, "c": 10.024}, "sites": [["Ca", "2g", 0, 0.5, 0.2521], ["Pt", "1a", 0, 0, 0], ["Pt", "1b", 0.5, 0.5, 0], ["Pt", "2g", 0, 0.5, 0.635], ["Ga", "1c", 0.5, 0.5, 0.5], ["Si", "1d", 0, 0, 0.5], ["Si", "2g", 0, 0.5, 0.8714]], "relaxed_in": "r²SCAN", "starting_structure": "a calculated one from the Alexandria database"}, "values": {"filled_shells": {"Pt 5d": {"electrons_per_atom": 9.1, "centre_eV": -4.22, "lower_mark_eV": -6.2, "upper_mark_eV": -2.2}, "Ga 4s": {"electrons_per_atom": 1.3, "centre_eV": -7.02, "lower_mark_eV": -10.3, "upper_mark_eV": -1.7}, "Ga 4p": {"electrons_per_atom": 2.4, "centre_eV": -3.86, "lower_mark_eV": -8.7, "upper_mark_eV": -0.4}, "Si 3p": {"electrons_per_atom": 3.0, "centre_eV": -4.06, "lower_mark_eV": -6.9, "upper_mark_eV": -0.5}}, "states_at_the_fermi_level_per_eV_per_atom": 0.46, "mean_states_per_eV_per_atom_in_ranges_from_the_fermi_level": {"−1.5 to 0 eV": 0.41, "−0.3 to 0 eV": 0.53, "0 to 0.3 eV": 0.42, "0 to 1.5 eV": 0.36}, "shares_at_the_fermi_level_percent": {"Pt 5d": 30, "Si 3p": 29, "Ca 3d": 17, "Ga 4p": 9, "Ga 4s": 1, "the rest": 13}, "states_at_the_fermi_level_per_eV_per_atom_of_its_element": {"Ca 3d": 0.4, "Pt 5d": 0.35, "Ga 4s": 0.041, "Ga 4p": 0.42, "Si 3p": 0.45}}, "ground_state": {"method": "r²SCAN", "program": "our DFT code", "energy_above_hull_meV_per_atom": 5, "magnetic_order": "none"}, "notes_on_the_results": {"notes": ["Within 1.5 eV of the Fermi level the density of states, per eV and atom and averaged over about 0.1 eV, is highest (0.63) at −0.40 eV. It stays above half of that from −1.08 to +1.18 eV. Within 1.5 eV of the Fermi level it is lowest (0.29) at −1.20 eV."]}, "run_times": {"this_property": ["Our DFT code, r²SCAN single point with density of states, 2 runs (10 atoms, 324 k-points, 1,792-point k-mesh for the density of states): 23 to 25 s each on 16 vCPUs (AMD EPYC).", "Of these, the runs added for the analysis of the shells (methods run: r²SCAN) used 6.7 vCPU-minutes.", "Of these, the runs added for the analysis of the Fermi level (methods run: r²SCAN) used 6.1 vCPU-minutes.", "A calculation may also rest on runs that weren't added for it."]}}